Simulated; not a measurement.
{"formula": "BaIn2O4", "space_group": "P2_1/c", "property": "relaxed structure and ground state", "method": {"name": "LDA", "program": "dft", "in_general": "The crystal is relaxed with density functional theory in a plane-wave PAW code, using LDA, the local density approximation, with spin. DFT starts from a learned potential's guess (PET-MAD or PET-OMat) where that lies near the starting structure, and from the starting structure too where the guess goes far. A few collinear magnetic orders are tried wherever a moment survives, and the relaxation keeps the starting symmetry unless such an order lowers it. All this is at 0 K, for perfectly ordered crystals, without zero-point energy, spin–orbit coupling, a Hubbard U or long-range dispersion forces.", "caveats": ["Its PAW files were made for PBE, and in tests two programs' LDA formation energies typically differed by 0.01 eV per atom, and by 0.02 in oxides."]}, "values": {"volume_Å3_per_atom": 14.22, "density_g_per_cm3": 7.19, "formation_energy_eV_per_atom": -2.193, "band_gap_eV": 1.46, "least_direct_gap_eV": 1.46, "magnetic_order": "none"}, "structure": {"cell": {"a": 10.285, "b": 5.775, "c": 14.255, "beta": 109.82}, "sites": [["Ba", "4e", 0.0794, 0.2445, 0.4393], ["Ba", "4e", 0.2438, 0.7444, 0.3082], ["In", "4e", 0.0827, 0.2446, 0.1867], ["In", "4e", 0.2726, 0.7475, 0.5688], ["In", "4e", 0.3793, 0.2444, 0.6918], ["In", "4e", 0.4441, 0.2455, 0.4446], ["O", "4e", 0.0098, 0.0229, 0.2705], ["O", "4e", 0.0903, 0.6911, 0.4459], ["O", "4e", 0.1883, 0.0415, 0.6133], ["O", "4e", 0.2154, 0.5065, 0.6546], ["O", "4e", 0.2818, 0.1975, 0.8155], ["O", "4e", 0.3662, 0.5773, 0.9779], ["O", "4e", 0.4191, 0.0539, 0.0655], ["O", "4e", 0.463, 0.5981, 0.1891]], "relaxed_in": "LDA", "starting_structure": "a calculated one from the Materials Project", "before_relaxation": {"space_group": "P2_1/c", "cell": {"a": 10.577, "b": 5.93, "c": 14.674, "beta": 109.97}, "sites": [["Ba", "4e", 0.0797, 0.2437, 0.4388], ["Ba", "4e", 0.2447, 0.7424, 0.3093], ["In", "4e", 0.0822, 0.2426, 0.1863], ["In", "4e", 0.2733, 0.7492, 0.5704], ["In", "4e", 0.3788, 0.2457, 0.6939], ["In", "4e", 0.4443, 0.2461, 0.4468], ["O", "4e", 0.0093, 0.0172, 0.2682], ["O", "4e", 0.0907, 0.6934, 0.4469], ["O", "4e", 0.1883, 0.0432, 0.6146], ["O", "4e", 0.2167, 0.5073, 0.6556], ["O", "4e", 0.2835, 0.2016, 0.8177], ["O", "4e", 0.3674, 0.5788, 0.9798], ["O", "4e", 0.4186, 0.0523, 0.0652], ["O", "4e", 0.4602, 0.5962, 0.1917]]}}, "notes_on_the_results": {"notes": ["Relaxed BaIn₂O₄: space group P2_1/c, 56 atoms in the primitive cell, 14.22 Å³ per atom, 7.19 g/cm³", "Neighbours: Ba1 has 11 O at 2.58 to 3.37 Å [1 more O at 3.54 Å]. Ba2 has 9 O at 2.54 to 3.36 Å [1 more O at 3.50 Å]. In1 has 6 O at 2.06 to 2.26 Å [InO₆ octahedron, angles 79 to 96°]. In2 has 6 O at 2.06 to 2.31 Å [InO₆ octahedron, uneven bonds, angles 78 to 106°]. In3 and In4 have 6 O at 2.05 to 2.55 Å. O1 has 2 In at 2.06 Å (162° apart) and 4 Ba (3 at 2.60 to 2.79 and 1 at 3.24 Å). O2 has 2 In at 2.11 and 2.13 Å (162° apart) and 4 Ba at 2.58 to 3.20 Å. O3 and O4 have 3 In at 2.06 to 2.23 Å and 3 Ba (1 at 2.55 to 2.63 and 2 at 3.08 to 3.28 Å). O5 has 3 In (1 at 2.05, 1 at 2.26 and 1 at 2.32 Å) and 3 Ba (1 at 2.58, 1 at 3.17 and 1 at 3.24 Å). O6 has 3 In (2 at 2.12 and 1 at 2.14 Å) and 2 Ba at 2.54 and 3.37 Å. O7 has 4 In (1 at 2.16, 2 at 2.30 and 1 at 2.31 Å). O8 has 4 In at 2.12 to 2.55 Å and 1 Ba at 3.36 Å. The shortest In–In distance is 2.98 Å, Ba–In 3.38 Å and Ba–Ba 3.94 Å.", "Formation energy: −2.193 eV per atom, from bcc Ba (space group Im-3m), tetragonal In (space group I4/mmm) and O₂ molecules.", "Magnetism: no moments survive from a start with parallel spins.", "Band gap (LDA): 1.46 eV, direct, at Γ."]}, "run_times": {"this_calculation": ["The learned potential PET-MAD, first guess at the structure, which DFT may not use (56 atoms): 16 s on 4 vCPUs (Intel Xeon).", "LDA single point, 2 runs (56 atoms): 16 s (48 k-points) and 29 s (12 k-points, spin-polarised) on 16 vCPUs.", "LDA relaxation (56 atoms, 12 k-points, 6 steps): 37 s on 16 vCPUs (AMD EPYC).", "LDA single point with band energies, 2 runs (56 atoms, 12 k-points): 21 s (bands at 11 k-points) and 28 s (bands at 47 k-points) on 16 vCPUs.", "Together these used 36 vCPU-minutes."]}}